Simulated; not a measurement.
{"case": "Zr in place of Ni at the interface of NiSi(100) on Si(111)", "method": "The results below are calculated by density functional theory, and not measured. Each follows the name of its functional. The learned potential PET-MAD relaxed 160 starting structures. From its lowest and undistorted sites, r²SCAN in our DFT code (PAW, 500 eV, Gaussian smearing of 0.1 eV) relaxed 22 to 0.02 eV/Å on a shifted 3×2 k-mesh, and gave the listed sites' values on 6×4. The slab has a dipole correction. Its two ends are held, at the distance that PET-MAD's relaxation or else the clean cell gave, unless r²SCAN's stress across it was over 0.3 GPa and so reset that. HSE06, also in our DFT code, ran on the whole cell at r²SCAN's structures. Its value is its difference from r²SCAN on 3×2, added to r²SCAN's. Taking that on 2×1 instead moves the energies and shifts that are given by up to 0.09 eV. For 4 of HSE06's sites our DFT code warned that a state with a gap or unpaired electrons might lie lower, which wasn't pursued. Band edges are the bulk crystal's in the same functional, placed in the cell by the potential at its atoms. For the lower density, only each region's lowest site, and any undistorted rival of a distorted one, were relaxed again by r²SCAN in a wider cell, with spin where they had it and values on 3×3. The meshes leave a change of under about 0.03 eV between the densities unresolved. A site has spin only where a moment is given. Nothing has spin–orbit coupling.", "check_against_measurements": "This method failed its check against measurements: r²SCAN missed 14 segregation and partition energies at silicides and germanides by 0.46 eV (root mean square), against 0.28 eV for guessing zero, though nearly all of those rest on one study each and about half weren't at equilibrium. Its shifts at the lowest site missed 22 measured changes in the effective barrier, mostly at unknown densities of dopant, by 0.26 eV, against 0.29 eV for guessing no change, and had the right sign for only 11 of the 15 that were 0.1 eV or more. No measurement tested the segregation energy from the semiconductor's interior, which site is lowest, the barriers themselves, or any value in HSE06 or at the lower density.", "numerical_checks": "In 24 cases at contacts, r²SCAN single points in VASP came within 0.08 eV of our DFT code's for one segregation energy each and any shift, and a finer k-mesh moved those by up to 0.04 eV. A longer search found no lower site for that energy but for a form of Se in Si that only a dense sheet can take. A slab thinner by a fifth moved four dopants' energies at one contact by up to 0.07 eV from the semiconductor's interior and 0.13 eV from the metal's.", "limits": "This is one ordered interface at 0 K, with one dopant atom in each cell. It has no steps, dislocations, vacancies, clusters or second phases, which can dominate a real sample, and nothing tests whether so much of the dopant would dissolve.", "interface": "Calculated figures here are r²SCAN's, unless another method is named. NiSi (MnP type, space group Pnma, with a = 5.11, b = 3.35 and c = 5.57 Å before straining) is laid with its (100) face on Si(111), and its [0 0 1] direction along the semiconductor's [1 −1 0]. The semiconductor has r²SCAN's own lattice, and the contact is strained to fit it, by +3.7% along that direction and −0.4% across it. That leaves it under a mean tension of 3.4 GPa, which a relaxed film lacks. That stress lowers a dopant's energy inside the contact by about 0.11 eV for each 5 Å³ that it adds, and does the opposite for one that shrinks the crystal. This orientation was picked because it fits a small cell, and needn't be the one in which a real film grows. The Si ends in a plane of 4 Si (a whole one has 6). The next plane has 6 Ni, and the one over it 4 Si. The bonds from the semiconductor to the contact, up to 1.2 times the sum of the covalent radii, are 22 Si–Ni of 2.15 to 2.81 Å and 8 Si–Si of 2.48 to 2.66 Å. The slab has 29 Å of the semiconductor under 15 Å of the contact. The contact's far face is held on the strained crystal's sites, and is bare. Hydrogen closes every bond of the semiconductor's far face. The learned potential PET-MAD searched over where each crystal ends and how the two lie, with single atoms of Ni and Si added or removed, and r²SCAN relaxed 10 of its lowest structures. The lowest of those was taken. Short anneals with that potential then found no lower arrangement of the same atoms. The search may have missed a lower structure, and kept only abrupt ones, so any mixing or further reaction of the two crystals is left out. The structure wasn't compared with a measured one.", "definitions": "The segregation energy is that of the cell with Zr on the lowest site found at the interface, less that with it on the lowest found in one side's interior, both in place of Ni. It is negative where the dopant prefers the interface, which reaches from about 2.2 Å under the boundary to 3.5 Å over it. The boundary is the height at which Si, below, meets NiSi. The energies in sites count from that lowest site at the interface. Every cell is neutral and has one dopant, so in an interior too the dopants form a sheet. Its carriers can pass to the other side, 1 to 2 nm away, so that reference isn't a bulk crystal's at a set Fermi level. The shift is the doped cell's barrier for electrons less the clean cell's, from the electrostatic potential at the deep atoms of each side, so that it includes any band bending in the first 1 to 2 nm. The barrier for holes changes by as much the other way. A barrier lies between the Fermi level and a band edge of bulk Si, and is negative where the Fermi level is in that band. Zr was also tried in place of Si or as an interstitial, with DFT only where the potential put that near the lowest. Sites that replace different atoms are compared at the chemical potentials that the crystals Si and NiSi set.", "warnings": ["In r²SCAN the fit leaves NiSi under a mean tension of 3.4 GPa, which can move a misfitting dopant's energy there by tenths of an eV from a relaxed film's.", "Some of these results are doubtful; see the notes after them."], "dopant_density_in_1e14_per_cm2": 1.3, "segregation_energy_eV": {"from the interior of NiSi": {"r2SCAN": -1.24, "HSE06": -1.27}}, "electron_barrier_shift_eV": {"r2SCAN": 0.08, "HSE06": 0.08}, "lowest_site_at_the_interface": {"relaxed_in": "r2SCAN", "place": "the fourth atomic layer of NiSi", "sort": "in place of Ni", "height_over_the_boundary_A": 2.6, "neighbours": "8 Si at 2.59 to 3.38 Å and 7 Ni at 2.68 to 3.41 Å", "replaces_atom": 117, "moved_off_that_site_A": 0.6, "largest_move_of_another_atom_A": 1.1}, "barriers_eV": {"r2SCAN": {"clean": {"for electrons": 0.28, "for holes": 0.49}, "doped": {"for electrons": 0.36, "for holes": 0.41}}, "HSE06": {"clean": {"for electrons": 0.46, "for holes": 0.69}, "doped": {"for electrons": 0.54, "for holes": 0.61}}}, "at_a_lower_density_in_r2SCAN": {"dopant_density_in_1e14_per_cm2": 0.65, "segregation_energy_eV": {"from the interior of NiSi": -1.23}, "electron_barrier_shift_eV": 0.03, "neighbours_at_the_interface": "7 Si at 2.61 to 3.13 Å and 6 Ni at 2.69 to 3.38 Å"}, "over_all_sorts_of_site_in_r2SCAN": {"lowest_sort": {"at the interface": "in place of Si", "inside Si": "as an interstitial", "inside NiSi": "in place of Si"}, "segregation_energy_eV": {"from the interior of Si": -2.93, "from the interior of NiSi": -1.36}, "electron_barrier_shift_eV": 0.07}, "sites": [{"relaxed_in": "r2SCAN", "place": "the interior of Si", "sort": "as an interstitial", "height_over_the_boundary_A": -14.3, "neighbours": "10 Si at 2.51 to 2.84 Å", "counts_as_the_interface": false, "energy_eV": {"r2SCAN": 2.39}, "raises_the_upper_ends_levels_against_the_lowers_by_eV": {"r2SCAN": 0.16}}, {"relaxed_in": "r2SCAN", "place": "the first atomic layer of NiSi", "sort": "in place of Ni", "height_over_the_boundary_A": 0.5, "neighbours": "8 Si at 2.53 to 2.90 Å and 3 Ni at 2.69 to 2.84 Å", "replaces_atom": 114, "counts_as_the_interface": true, "energy_eV": {"r2SCAN": 0.49}, "electron_barrier_shift_eV": {"r2SCAN": 0.08}}, {"relaxed_in": "r2SCAN", "place": "the second atomic layer of NiSi", "sort": "in place of Si", "height_over_the_boundary_A": 1.2, "neighbours": "6 Ni at 2.48 to 2.95 Å and 7 Si at 2.71 to 3.25 Å", "replaces_atom": 118, "moved_off_that_site_A": 0.7, "counts_as_the_interface": true, "energy_eV": {"r2SCAN": -0.55, "HSE06": -0.44}, "electron_barrier_shift_eV": {"r2SCAN": 0.07, "HSE06": 0.07}}, {"relaxed_in": "r2SCAN", "place": "the fourth atomic layer of NiSi", "sort": "in place of Ni", "height_over_the_boundary_A": 2.6, "neighbours": "8 Si at 2.56 to 3.21 Å and 6 Ni at 2.76 to 3.39 Å", "replaces_atom": 115, "moved_off_that_site_A": 0.5, "counts_as_the_interface": true, "energy_eV": {"r2SCAN": 0.24}, "electron_barrier_shift_eV": {"r2SCAN": 0.01}}, {"relaxed_in": "r2SCAN", "place": "the fourth atomic layer of NiSi", "sort": "in place of Ni", "height_over_the_boundary_A": 2.6, "neighbours": "8 Si at 2.59 to 3.38 Å and 7 Ni at 2.68 to 3.41 Å", "replaces_atom": 117, "moved_off_that_site_A": 0.6, "largest_move_of_another_atom_A": 1.1, "counts_as_the_interface": true, "energy_eV": {"r2SCAN": 0.0, "HSE06": 0.0}, "electron_barrier_shift_eV": {"r2SCAN": 0.08, "HSE06": 0.08}}, {"relaxed_in": "r2SCAN", "place": "the fourth atomic layer of NiSi", "sort": "in place of Ni", "height_over_the_boundary_A": 2.7, "neighbours": "7 Si at 2.56 to 3.18 Å and 6 Ni at 2.64 to 3.35 Å", "replaces_atom": 117, "moved_off_that_site_A": 0.6, "largest_move_of_another_atom_A": 1.1, "counts_as_the_interface": true, "energy_eV": {"r2SCAN": 0.1, "HSE06": 0.19}, "electron_barrier_shift_eV": {"r2SCAN": 0.12, "HSE06": 0.1}}, {"relaxed_in": "r2SCAN", "place": "the interior of NiSi", "sort": "in place of Ni", "height_over_the_boundary_A": 7.9, "neighbours": "7 Si at 2.53 to 3.23 Å and 6 Ni at 2.66 to 3.28 Å", "replaces_atom": 179, "counts_as_the_interface": false, "energy_eV": {"r2SCAN": 1.24, "HSE06": 1.27}}, {"relaxed_in": "r2SCAN", "place": "the interior of NiSi", "sort": "in place of Ni", "height_over_the_boundary_A": 8.2, "neighbours": "7 Si at 2.53 to 3.24 Å and 6 Ni at 2.64 to 3.27 Å", "replaces_atom": 181, "counts_as_the_interface": false, "energy_eV": {"r2SCAN": 1.35}}, {"relaxed_in": "r2SCAN", "place": "the interior of NiSi", "sort": "in place of Si", "height_over_the_boundary_A": 8.8, "neighbours": "7 Ni at 2.45 to 3.17 Å and 6 Si at 2.80 to 3.17 Å", "replaces_atom": 169, "counts_as_the_interface": false, "energy_eV": {"r2SCAN": 0.98}}, {"relaxed_in": "r2SCAN", "place": "the interior of NiSi", "sort": "in place of Si", "height_over_the_boundary_A": 9.8, "neighbours": "7 Ni at 2.45 to 3.13 Å and 6 Si at 2.79 to 3.15 Å", "replaces_atom": 168, "counts_as_the_interface": false, "energy_eV": {"r2SCAN": 0.82}}], "change_in_an_electrons_potential_energy": {"about": "In r²SCAN, with the dopant on that lowest site: the median over the other atoms in slices of 4 Å, against the deep atoms of Si.", "height_over_the_boundary_A": [-29, -26, -23, -19, -14, -10, -6, -2, 2, 6, 10, 14], "eV": [0.0, 0.0, 0.0, 0.0, 0.0, 0.0, -0.01, -0.03, -0.07, -0.08, -0.08, -0.08]}, "structures": {"about": "Cartesian positions in Å, both relaxed in r²SCAN. The doped one has the lowest site at the interface, and began from PET-MAD's relaxed structure. Atoms count from 1.", "cell": [[0.0, 6.6678, 0.0], [-11.5489, 0.0, 0.0], [0.0, 0.0, 59.4635]], "boundary_z": 37.25, "held_atoms": [1, 2, 8, 9, 15, 16, 22, 23, 29, 30, 36, 37, 43, 44, 45, 46, 47, 48, 172, 176, 177, 178, 188, 192, 193, 194, 204, 208, 209, 210, 220, 224, 225, 226], "clean": ["Si -1.926 3.336 7.995", "Si -0.001 4.447 8.755", "Si 0.000 4.446 11.110", "Si -9.624 5.557 11.896", "Si -9.624 5.556 14.252", "Si -7.699 -0.001 15.038", "Si -7.698 -0.002 17.395", "Si -3.851 0.001 7.995", "Si -1.926 1.113 8.755", "Si -1.925 1.112 11.109", "Si 0.000 2.223 11.896", "Si 0.001 2.222 14.252", "Si -9.623 3.333 15.038", "Si -9.623 3.333 17.395", "Si -9.625 3.336 7.995", "Si -7.700 4.447 8.755", "Si -7.699 4.446 11.110", "Si -5.774 5.557 11.896", "Si -5.774 5.556 14.252", "Si -3.849 -0.001 15.038", "Si -3.848 -0.001 17.395", "Si -0.001 0.001 7.995", "Si -9.625 1.113 8.754", "Si -9.624 1.112 11.109", "Si -7.699 2.223 11.896", "Si -7.699 2.222 14.253", "Si -5.774 3.333 15.038", "Si -5.773 3.333 17.395", "Si -5.776 3.336 7.995", "Si -3.851 4.446 8.755", "Si -3.850 4.446 11.110", "Si -1.925 5.557 11.896", "Si -1.924 5.556 14.253", "Si 0.001 -0.001 15.039", "Si 0.001 -0.001 17.396", "Si -7.700 0.001 7.995", "Si -5.776 1.113 8.754", "Si -5.775 1.112 11.109", "Si -3.850 2.223 11.896", "Si -3.849 2.222 14.252", "Si -1.924 3.333 15.038", "Si -1.923 3.332 17.395", "H -1.925 3.336 6.500", "H -3.851 0.001 6.500", "H -9.625 3.336 6.500", "H -0.001 0.001 6.500", "H -5.775 3.336 6.500", "H -7.700 0.001 6.500", "Si -5.773 1.109 18.181", "Si -5.772 1.109 20.538", "Si -3.848 2.220 21.323", "Si -3.848 2.220 23.680", "Si -1.922 3.327 24.465", "Si -1.921 3.324 26.821", "Si 0.000 4.438 27.602", "Si -0.004 4.434 29.955", "Si -9.640 5.555 30.729", "Si -7.698 4.443 18.182", "Si -7.697 4.443 20.540", "Si -5.771 5.554 21.324", "Si -5.770 5.553 23.682", "Si -3.845 -0.002 24.468", "Si -3.843 -0.001 26.825", "Si -1.919 1.106 27.626", "Si -1.918 1.105 29.992", "Si -11.525 2.216 30.754", "Si -1.923 1.110 18.182", "Si -1.922 1.109 20.540", "Si 0.003 2.220 21.324", "Si 0.005 2.219 23.682", "Si -9.619 3.332 24.468", "Si -9.617 3.333 26.825", "Si -7.693 4.440 27.626", "Si -7.692 4.438 29.992", "Si -5.751 5.550 30.754", "Si -3.848 4.444 18.181", "Si -3.847 4.443 20.538", "Si -1.922 5.553 21.325", "Si -1.921 5.552 23.683", "Si 0.003 -0.003 24.470", "Si 0.004 -0.003 26.828", "Si -9.615 1.109 27.602", "Si -9.611 1.109 29.956", "Si -7.690 2.209 30.774", "Si -9.622 1.110 18.181", "Si -9.621 1.109 20.538", "Si -7.697 2.220 21.325", "Si -7.696 2.219 23.683", "Si -5.772 3.331 24.470", "Si -5.771 3.331 26.828", "Si -3.840 4.443 27.602", "Si -3.836 4.443 29.956", "Si -1.916 5.542 30.774", "Si 0.001 4.443 18.181", "Si 0.002 4.443 20.538", "Si -9.623 5.554 21.323", "Si -9.622 5.554 23.680", "Si -7.696 6.661 24.465", "Si -7.695 6.658 26.821", "Si -5.774 1.105 27.602", "Si -5.779 1.100 29.955", "Si -3.865 2.221 30.729", "Si -5.723 5.563 33.114", "Si -3.809 0.041 33.926", "Si -3.752 0.102 36.298", "Si -1.905 5.570 33.146", "Si -11.536 0.029 33.949", "Si -0.270 6.629 36.321", "Si -9.557 1.092 36.722", "Si -3.871 2.226 33.078", "Si -1.921 3.293 33.814", "Si -2.035 2.797 36.078", "Si -0.111 4.288 36.748", "Ni -4.299 2.377 37.747", "Ni -4.572 5.535 40.180", "Ni -4.883 6.060 42.744", "Ni -4.939 2.685 40.264", "Si -5.640 4.165 38.643", "Si -2.778 2.322 39.476", "Si -3.789 4.122 41.840", "Si -6.638 5.790 41.185", "Ni -4.554 2.147 42.814", "Ni -7.732 4.339 37.552", "Ni -7.701 0.414 38.001", "Ni -7.431 3.785 40.186", "Ni -7.772 4.379 42.744", "Ni -7.734 1.077 40.351", "Si -8.592 2.424 38.637", "Si -5.672 0.736 39.204", "Si -6.658 2.459 41.898", "Si -9.557 4.107 41.176", "Ni -7.460 0.475 42.821", "Si -11.497 2.229 33.114", "Si -9.583 3.375 33.926", "Si -9.526 3.436 36.298", "Si -7.679 2.236 33.146", "Si -5.762 3.363 33.949", "Si -6.045 3.295 36.321", "Si -3.783 4.426 36.722", "Si -9.645 5.560 33.078", "Si -7.696 6.626 33.814", "Si -7.810 6.131 36.078", "Si -5.885 0.954 36.748", "Ni -10.074 5.711 37.747", "Ni -10.347 2.201 40.180", "Ni -10.658 2.727 42.744", "Ni -10.714 6.019 40.264", "Si -11.414 0.832 38.643", "Si -8.553 5.656 39.475", "Si -9.564 0.789 41.840", "Si -0.864 2.457 41.185", "Ni -10.329 5.480 42.814", "Ni -1.957 1.005 37.552", "Ni -1.926 3.748 38.001", "Ni -1.656 0.451 40.186", "Ni -1.997 1.046 42.744", "Ni -1.960 4.411 40.351", "Si -2.818 5.757 38.637", "Si -11.446 4.070 39.204", "Si -0.883 5.793 41.898", "Si -3.782 0.774 41.176", "Ni -1.685 3.809 42.821", "Ni -7.444 3.816 45.297", "Ni -7.772 4.391 47.810", "Ni -7.776 1.056 45.346", "Si -8.560 2.419 43.704", "Si -5.678 0.750 44.392", "Si -6.656 2.450 46.931", "Si -9.545 4.122 46.233", "Ni -7.448 0.480 47.877", "Ni -7.434 3.799 50.319", "Ni -7.769 4.382 52.898", "Ni -7.778 1.063 50.393", "Si -8.561 2.415 48.752", "Si -5.670 0.744 49.481", "Si -6.653 2.451 52.013", "Si -9.540 4.118 51.316", "Ni -7.439 0.478 52.964", "Ni -4.559 5.482 45.276", "Ni -4.886 6.061 47.808", "Ni -4.886 2.722 45.352", "Si -5.673 4.082 43.699", "Si -2.786 2.410 44.392", "Si -3.771 4.124 46.928", "Si -6.659 5.791 46.233", "Ni -4.556 2.151 47.876", "Ni -4.547 5.467 50.323", "Ni -4.881 6.049 52.898", "Ni -4.890 2.730 50.392", "Si -5.669 4.084 48.750", "Si -2.783 2.410 49.483", "Si -3.766 4.118 52.013", "Si -6.653 5.785 51.316", "Ni -4.552 2.145 52.964", "Ni -10.333 2.148 45.276", "Ni -10.661 2.727 47.808", "Ni -10.661 6.056 45.352", "Si -11.448 0.748 43.699", "Si -8.561 5.744 44.392", "Si -9.546 0.790 46.928", "Si -0.884 2.457 46.233", "Ni -10.331 5.485 47.876", "Ni -10.322 2.133 50.323", "Ni -10.656 2.715 52.898", "Ni -10.665 6.064 50.392", "Si -11.443 0.750 48.750", "Si -8.557 5.744 49.483", "Si -9.540 0.784 52.013", "Si -0.879 2.451 51.316", "Ni -10.326 5.479 52.964", "Ni -1.670 0.482 45.297", "Ni -1.997 1.058 47.810", "Ni -2.001 4.390 45.346", "Si -2.786 5.753 43.704", "Si -11.452 4.084 44.392", "Si -0.882 5.784 46.931", "Si -3.770 0.788 46.233", "Ni -1.674 3.814 47.878", "Ni -1.659 0.465 50.319", "Ni -1.994 1.048 52.898", "Ni -2.004 4.397 50.393", "Si -2.786 5.749 48.752", "Si -11.445 4.078 49.481", "Si -0.879 5.785 52.013", "Si -3.766 0.784 51.316", "Ni -1.665 3.812 52.964"], "doped": ["Si -1.926 3.336 7.892", "Si -0.001 4.447 8.652", "Si -0.012 4.424 11.006", "Si -9.638 5.532 11.792", "Si -9.646 5.514 14.149", "Si -7.723 -0.046 14.934", "Si -7.732 -0.065 17.291", "Si -3.851 0.001 7.892", "Si -1.926 1.113 8.651", "Si -1.937 1.090 11.006", "Si -0.013 2.198 11.792", "Si -0.022 2.180 14.149", "Si -9.648 3.288 14.934", "Si -9.657 3.269 17.292", "Si -9.625 3.336 7.892", "Si -7.700 4.447 8.652", "Si -7.711 4.424 11.006", "Si -5.788 5.532 11.792", "Si -5.797 5.514 14.149", "Si -3.873 -0.046 14.935", "Si -3.882 -0.065 17.292", "Si -0.001 0.001 7.892", "Si -9.625 1.113 8.651", "Si -9.636 1.090 11.005", "Si -7.713 2.198 11.792", "Si -7.722 2.180 14.149", "Si -5.798 3.288 14.934", "Si -5.807 3.269 17.291", "Si -5.775 3.336 7.892", "Si -3.851 4.446 8.652", "Si -3.862 4.424 11.006", "Si -1.938 5.532 11.792", "Si -1.947 5.513 14.149", "Si -0.024 -0.046 14.935", "Si -0.033 -0.065 17.292", "Si -7.700 0.001 7.892", "Si -5.776 1.113 8.651", "Si -5.787 1.090 11.005", "Si -3.863 2.198 11.792", "Si -3.872 2.179 14.149", "Si -1.948 3.288 14.934", "Si -1.958 3.269 17.292", "H -1.925 3.336 6.397", "H -3.851 0.001 6.397", "H -9.625 3.336 6.397", "H -0.001 0.001 6.397", "H -5.775 3.336 6.397", "H -7.700 0.001 6.397", "Si -5.809 1.044 18.077", "Si -5.818 1.025 20.434", "Si -3.894 2.132 21.220", "Si -3.903 2.113 23.577", "Si -1.979 3.217 24.361", "Si -1.987 3.194 26.717", "Si -0.071 4.307 27.502", "Si -0.084 4.284 29.859", "Si -9.718 5.404 30.619", "Si -7.733 4.378 18.078", "Si -7.742 4.359 20.435", "Si -5.818 5.468 21.220", "Si -5.826 5.450 23.577", "Si -3.902 -0.112 24.367", "Si -3.909 -0.131 26.726", "Si -1.988 0.974 27.527", "Si -1.999 0.952 29.895", "Si -11.616 2.066 30.668", "Si -1.959 1.043 18.078", "Si -1.968 1.024 20.435", "Si -0.043 2.132 21.220", "Si -0.051 2.113 23.577", "Si -9.678 3.225 24.363", "Si -9.687 3.208 26.721", "Si -7.762 4.316 27.512", "Si -7.768 4.299 29.873", "Si -5.821 5.412 30.620", "Si -3.884 4.377 18.077", "Si -3.893 4.358 20.434", "Si -1.969 5.465 21.220", "Si -1.979 5.445 23.578", "Si -0.058 -0.113 24.364", "Si -0.069 -0.133 26.721", "Si -9.694 0.980 27.495", "Si -9.706 0.962 29.847", "Si -7.785 2.064 30.636", "Si -9.658 1.044 18.077", "Si -9.666 1.025 20.434", "Si -7.743 2.134 21.221", "Si -7.751 2.116 23.579", "Si -5.827 3.226 24.363", "Si -5.835 3.210 26.721", "Si -3.903 4.309 27.507", "Si -3.904 4.285 29.864", "Si -1.991 5.391 30.691", "Si -0.034 4.377 18.077", "Si -0.043 4.358 20.434", "Si -9.669 5.467 21.219", "Si -9.679 5.449 23.576", "Si -7.755 6.556 24.360", "Si -7.765 6.538 26.716", "Si -5.841 0.983 27.492", "Si -5.855 0.964 29.842", "Si -3.940 2.059 30.652", "Si -5.797 5.395 32.966", "Si -3.894 -0.169 33.875", "Si -3.812 -0.052 36.267", "Si -1.980 5.392 33.071", "Si -11.600 -0.147 33.861", "Si -0.267 6.460 36.238", "Si -9.530 0.926 36.701", "Si -3.966 2.036 33.011", "Si -2.029 3.121 33.768", "Si -2.135 2.610 36.045", "Si -0.247 4.132 36.769", "Ni -4.080 2.018 37.403", "Ni -4.451 5.720 40.256", "Ni -4.853 6.155 42.758", "Zr -4.941 3.118 39.842", "Si -6.125 5.110 38.563", "Si -2.592 2.119 39.347", "Si -3.703 4.292 41.967", "Si -6.582 5.750 41.180", "Ni -4.570 2.288 42.771", "Ni -7.941 4.263 37.388", "Ni -7.569 0.226 37.935", "Ni -7.531 3.836 40.137", "Ni -7.802 4.396 42.737", "Ni -7.638 1.085 40.286", "Si -8.558 2.320 38.569", "Si -5.521 0.724 39.040", "Si -6.722 2.482 41.901", "Si -9.601 4.113 41.141", "Ni -7.452 0.460 42.792", "Si -11.604 2.061 33.036", "Si -9.685 3.204 33.829", "Si -9.668 3.264 36.205", "Si -7.790 2.079 32.992", "Si -5.884 3.196 33.776", "Si -6.197 3.282 36.111", "Si -4.300 4.353 37.086", "Si -9.723 5.389 32.969", "Si -7.763 6.473 33.651", "Si -7.794 6.050 35.917", "Si -5.966 0.974 36.475", "Ni -10.176 5.580 37.735", "Ni -10.330 2.169 40.149", "Ni -10.638 2.719 42.731", "Ni -10.757 6.003 40.275", "Si -11.347 0.774 38.585", "Si -8.655 5.702 39.472", "Si -9.518 0.770 41.777", "Si -0.835 2.433 41.175", "Ni -10.317 5.484 42.810", "Ni -1.848 0.860 37.479", "Ni -2.207 3.727 37.918", "Ni -1.547 0.363 40.208", "Ni -1.970 1.074 42.759", "Ni -2.017 4.328 40.320", "Si -2.758 5.782 38.671", "Si -11.513 4.029 39.196", "Si -0.878 5.758 41.920", "Si -3.721 0.950 41.152", "Ni -1.625 3.802 42.837", "Ni -7.439 3.836 45.293", "Ni -7.765 4.405 47.809", "Ni -7.769 1.072 45.347", "Si -8.543 2.412 43.687", "Si -5.670 0.824 44.375", "Si -6.643 2.465 46.922", "Si -9.533 4.134 46.236", "Ni -7.442 0.493 47.877", "Ni -7.429 3.804 50.318", "Ni -7.768 4.382 52.898", "Ni -7.776 1.069 50.393", "Si -8.551 2.426 48.752", "Si -5.667 0.754 49.482", "Si -6.653 2.451 52.013", "Si -9.540 4.118 51.316", "Ni -7.439 0.478 52.964", "Ni -4.547 5.526 45.282", "Ni -4.881 6.080 47.811", "Ni -4.878 2.775 45.323", "Si -5.693 4.169 43.691", "Si -2.780 2.438 44.394", "Si -3.765 4.146 46.922", "Si -6.646 5.816 46.228", "Ni -4.551 2.168 47.880", "Ni -4.547 5.472 50.323", "Ni -4.881 6.049 52.898", "Ni -4.889 2.738 50.396", "Si -5.662 4.095 48.748", "Si -2.780 2.421 49.483", "Si -3.766 4.118 52.013", "Si -6.653 5.785 51.316", "Ni -4.552 2.145 52.964", "Ni -10.313 2.152 45.271", "Ni -10.648 2.738 47.812", "Ni -10.651 6.066 45.353", "Si -11.422 0.754 43.701", "Si -8.555 5.761 44.392", "Si -9.540 0.798 46.933", "Si -0.868 2.473 46.238", "Ni -10.321 5.494 47.881", "Ni -10.318 2.138 50.326", "Ni -10.656 2.715 52.898", "Ni -10.661 6.072 50.396", "Si -11.437 0.762 48.753", "Si -8.552 5.751 49.484", "Si -9.540 0.784 52.013", "Si -0.879 2.451 51.316", "Ni -10.326 5.479 52.964", "Ni -1.656 0.508 45.300", "Ni -1.992 1.073 47.811", "Ni -1.977 4.409 45.362", "Si -2.756 5.790 43.731", "Si -11.422 4.081 44.402", "Si -0.872 5.805 46.939", "Si -3.769 0.823 46.235", "Ni -1.664 3.830 47.880", "Ni -1.657 0.472 50.322", "Ni -1.994 1.048 52.898", "Ni -2.001 4.405 50.391", "Si -2.782 5.761 48.750", "Si -11.440 4.085 49.484", "Si -0.879 5.785 52.013", "Si -3.766 0.784 51.316", "Ni -1.665 3.812 52.964"]}, "notes_on_the_results": {"warnings": ["At the interface r²SCAN puts Zr 0.55 eV lower in place of Si, so the main values aren't those of its lowest site.", "Inside NiSi, r²SCAN puts Zr 0.42 eV lower in place of Si, so the main value from there isn't counted from its lowest site."]}, "run_times": ["r²SCAN relaxation in our DFT code, 31 runs (226 to 227 atoms): 311 to 889 s each on 16 vCPUs (AMD EPYC, Intel Xeon).", "search of the dopant's sites with the learned potential PET-MAD (226 atoms): 901 s on 16 vCPUs (AMD EPYC).", "r²SCAN single point in our DFT code, 23 runs (2 to 227 atoms): 3 to 767 s each on 16 vCPUs (AMD EPYC).", "run in our DFT code that needed a larger machine (227 atoms): 498 s on 16 vCPUs (AMD EPYC).", "r²SCAN single point in our DFT code, 5 runs (227 to 452 atoms): 338 to 941 s each on 32 vCPUs (AMD EPYC).", "r²SCAN relaxation in our DFT code, 5 runs (227 to 452 atoms): 583 to 1,050 s each on 32 vCPUs (AMD EPYC).", "run in our DFT code that needed a larger machine (227 atoms): 790 s on 60 vCPUs (Intel Xeon).", "r²SCAN single point in our DFT code (227 atoms): 579 s on 60 vCPUs (AMD EPYC).", "HSE06 single point in our DFT code, 5 runs (226 atoms): 443 to 501 s each on 32 vCPUs (AMD EPYC).", "HSE06 single point in our DFT code, 6 runs (2 to 226 atoms): 7 to 401 s each on 16 vCPUs (AMD EPYC).", "HSE06 single point in our DFT code (8 atoms): 54 s on 16 vCPUs (AMD EPYC).", "HSE06 single point in our DFT code, 3 runs (226 atoms): 6,158 to 7,343 s each on 60 vCPUs (Intel Xeon).", "r²SCAN band edges of a bulk crystal in our DFT code, 2 runs (2 atoms): 5 s each on 16 vCPUs (AMD EPYC).", "HSE06 band edges of a bulk crystal in our DFT code (2 atoms): 7 s on 16 vCPUs (AMD EPYC)."]}